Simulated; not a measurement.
{"series": "Loss of F from VFₙ as a radical, in the gas", "what_changes": "the number of ligands, n", "about": "These values are gathered from the members' own records, and the series may have further members that aren't given here. A pair of members is compared in the methods that have both. The methods disagree on it if two put it in opposite orders, each by more than any stated margin, and it's otherwise too close to tell if one is within that margin. Signs are counted likewise. A percentage is null where the mean size is within the margin. Agreement between methods doesn't show that they're right.", "quantities": [{"quantity": "the reaction's enthalpy at 298 K, in kJ/mol", "methods_and_checks": ["Single points, in Gaussian bases, on PBE0-D3(BJ) structures, with shared vibrational and spin–orbit terms. CCSD(T) is in a triple-zeta basis, with MP2's correction to quadruple zeta. A member may never have been made. The check that follows covers only the members that are marked as within it. On 30 measured transition metals' bond enthalpies (nearly all to F, Cl or methyl, and none of them to Zr or Hf), ωB97M-V is off by a mean of 18 kJ/mol (4.8%), and passes the marks that were set beforehand."], "members": [{"member": "VF4", "note": "It's within the check. The DFT code warned of VF3 in CCSD(T) (reference not lowest), so that method's value is less sure.", "ωB97M-V": 438.8, "PBE0-D3(BJ)": 440.9, "r²SCAN-D4": 489.7, "ωB97M(2)": 455.1, "CCSD(T)": 444.1}, {"member": "VF3", "note": "It's within the check. The DFT code warned of VF3 in CCSD(T) (reference not lowest), so that method's value is less sure.", "ωB97M-V": 499.0, "PBE0-D3(BJ)": 490.8, "r²SCAN-D4": 521.7, "ωB97M(2)": 502.6, "CCSD(T)": 503.6}, {"member": "VF", "note": "It's within the check. The methods disagree on the spin of V: the sextet is lower in PBE0-D3(BJ) and r²SCAN-D4. Every value is for the quartet. CCSD(T) is unsure for VF, whose T1 diagnostic is 0.052. The DFT code warned of VF in CCSD(T) (reference not lowest), so that method's value is less sure.", "ωB97M-V": 541.1, "PBE0-D3(BJ)": 576.0, "r²SCAN-D4": 604.3, "ωB97M(2)": 539.5, "CCSD(T)": 535.4}], "agreement": {"margin": 4.0, "all methods": {"on_each_member's_sign": {"agree": 3, "disagree": 0}, "on_each_pair's_order": {"agree": 3, "disagree": 0}}, "PBE0-D3(BJ) against ωB97M-V": {"on_each_member's_sign": {"agree": 3, "disagree": 0}, "on_each_pair's_order": {"agree": 3, "disagree": 0}, "mean_difference": 9.6, "mean_absolute_difference_as_percent_of_the_mean_size": 3.1, "mean_absolute_difference_in_changes_between_members_as_percent_of_their_mean_size": 42.1}, "r²SCAN-D4 against ωB97M-V": {"on_each_member's_sign": {"agree": 3, "disagree": 0}, "on_each_pair's_order": {"agree": 3, "disagree": 0}, "mean_difference": 45.6, "mean_absolute_difference_as_percent_of_the_mean_size": 9.3, "mean_absolute_difference_in_changes_between_members_as_percent_of_their_mean_size": 39.6}, "ωB97M(2) against ωB97M-V": {"on_each_member's_sign": {"agree": 3, "disagree": 0}, "on_each_pair's_order": {"agree": 3, "disagree": 0}, "mean_difference": 6.1, "mean_absolute_difference_as_percent_of_the_mean_size": 1.5, "mean_absolute_difference_in_changes_between_members_as_percent_of_their_mean_size": 17.5}, "CCSD(T) against ωB97M-V": {"on_each_member's_sign": {"agree": 3, "disagree": 0}, "on_each_pair's_order": {"agree": 3, "disagree": 0}, "mean_difference": 1.4, "mean_absolute_difference_as_percent_of_the_mean_size": 1.1, "mean_absolute_difference_in_changes_between_members_as_percent_of_their_mean_size": 10.8}}}, {"quantity": "the length of the bond that breaks, in Å", "methods_and_checks": ["Relaxed in PBE0-D3(BJ), in the DFT code. On 33 measured gas-phase bond lengths, PBE0-D3(BJ) is off by a mean of 0.009 Å (0.5%), and passes the marks that were set beforehand."], "members": [{"member": "VF4", "PBE0-D3(BJ)": 1.717}, {"member": "VF3", "PBE0-D3(BJ)": 1.749}, {"member": "VF", "PBE0-D3(BJ)": 1.775}]}]}